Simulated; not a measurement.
{"material": "amorphous SiO₂/largely crystalline HfO₂ with an oxide layer of Sm, at 3.6×10¹⁴ cations/cm²", "family": "thinner and thicker dipole layers between amorphous silica and largely crystalline hafnia", "design": {"dopant": "Sm", "codopant": null, "share": 50, "cations": 4}, "added_cations_1e14_per_cm2": {"Sm": 3.63}, "method": "Learned potentials made this structure. NEP89 quenched the two films, and PET-MAD relaxed them, and then, with every mass set to 25 u, melted the middle of the stack at 5000 K, held it at 3200 K for 4.5 ps, cooled it to 1400 K in 9 ps and then to 100 K, and relaxed it. r²SCAN in our DFT code at 500 eV (PAW, Γ point, dipole correction) then relaxed it for up to 12 steps, towards 0.12 eV/Å. Atoms tagged 0 stayed where the potentials put them, and those tagged 2 moved as one body. The undoped stacks' and crystalline oxides' values were calculated beforehand in our DFT code, with the same PAW files. A threshold shift is the vacuum step of a blank, which is the same stack with a layer of HfO₂, less this stack's. The learned potential is poor for open 4f shells, so it melted Y in place of Sm, and only the DFT relaxation tells the two apart. There Sm is trivalent, with its 4f electrons held in the core, so their levels are left out of the gap. The blank's layer has as many cations as this one. What HSE06 adds to the blank is taken from a blank with eight. No cell was tested for whether bonds still join the silica to the hafnia.", "check_against_measurements": "At this dose the method failed its check. With La, Al and Y, mean shifts from the blank were 0.165 V off, where predicting no shift gives 0.166, though the three came out in the measured order. From the stack with no layer, which wasn't the check's zero, they were 0.05 V off. The measured values were interpolated or scaled from other doses, and the other elements and quantities are unchecked at this one. No measured shift was compared for Sm.", "limits": "There is no silicon channel, gate metal or fixed charge, and the layer was put at the interface by hand. The potentials have no explicit long-range electrostatics. PET-MAD's energies favour large dipoles more than r²SCAN's do, so it probably exaggerates differences between layers. The slab's free faces can set its gap. The melt's height is fixed by an assumed volume for each oxide, which the added thickness mostly repeats.", "note": "This is one small glass. Its step scatters from glass to glass by 0.6 to 1.2 V, depending on the layer, so only the mean of many is a prediction. A state's shares are as our DFT code divides it among the atoms, and another division would give other shares.", "caution": "Some of these results are doubtful; see the notes after them.", "zero_of_the_shifts": "The blank only adds HfO₂ to HfO₂, which should shift nothing, yet its vacuum step lies 0.21 ± 0.05 V from that of the stack with no layer, for an unknown cause. So the zero of these shifts is unsure by about that much, and those from the blank were mostly more negative than the measured ones.", "threshold_shift_of_all_cells_V": {"mean": -0.344, "standard_error": 0.074, "cells": 128, "mean_from_the_stack_with_no_layer": -0.13}, "r2SCAN": {"vacuum_step_hafnia_less_silica_eV": -1.66, "slab_gap_eV": 4.065, "highest_filled_state_shares": {"Si": 0.04, "O": 0.95, "Hf": 0.01, "Sm": 0.01}, "lowest_empty_state_shares": {"Si": 0.0, "O": 0.4, "Hf": 0.6, "Sm": 0.0}, "threshold_shift_V": 0.082, "largest_force_left_eV_per_angstrom": 0.929, "dopants": {"Sm": {"effective_coordination_number": 5.61, "oxygen_bond_angstrom": 2.363, "share_of_its_oxygens_on_Si": 0.57, "share_of_its_oxygens_on_Hf": 0.7}}, "Si_O_Si_bridges": 41, "oxygens_on_one_Si": 14, "O_O_bonds": 0}, "structure_from_the_learned_potentials": {"cell_angstrom": [10.5, 10.5, 28.0], "elements": "Si O O O O Si O Si O O O O O O O O Si O O O O Si Si O Si Si Si Si O O O O O O O O O Si O O O Si Si O O O Si O Si Si Si Si O O Si O O O O O O O Si Si O O Si Si O Si O O O O O O O Hf O O O O O O Hf Hf Hf Hf Hf Hf Hf O O Hf Hf Hf Hf Hf Hf Hf Hf Hf Hf O O O O O Hf O O O Hf O O Hf O O O O O O O O O O O O O Hf O O Hf O O O O O Hf O O O O O Sm O O O O O Sm Sm Sm O", "tags": "0000011001100101111111111000100010000001101111100111010010010100111111102211121211121211122221211111122122122111212211122212221222112222111221121111111111", "positions_angstrom": [[9.438, 1.567, 7.33], [3.667, 6.087, 7.49], [10.252, 8.343, 5.71], [7.912, 2.169, 7.483], [0.241, 3.894, 8.611], [10.049, 0.032, 12.64], [6.292, 0.6, 17.214], [0.986, 3.529, 7.238], [6.335, 0.138, 7.245], [6.787, 5.364, 11.374], [6.348, 0.336, 11.574], [3.45, 8.221, 9.013], [4.907, 9.695, 5.353], [1.592, 2.102, 10.559], [9.073, 8.654, 8.209], [0.185, 3.911, 13.485], [0.452, 7.783, 12.091], [6.443, 2.928, 11.667], [1.456, 6.098, 9.409], [4.168, 1.665, 11.067], [0.298, 9.139, 12.982], [6.272, 6.698, 10.715], [6.675, 4.22, 12.659], [10.246, 6.513, 12.863], [0.128, 5.259, 9.458], [6.342, 1.71, 7.6], [2.511, 9.424, 8.423], [1.383, 8.343, 5.913], [8.5, 10.342, 12.991], [2.467, 2.821, 7.36], [5.47, 8.047, 7.293], [5.261, 2.635, 6.784], [3.254, 5.947, 14.718], [9.355, 0.16, 6.55], [1.267, 4.969, 6.564], [10.402, 2.577, 6.474], [9.43, 6.233, 8.95], [3.481, 10.419, 5.765], [10.253, 1.352, 8.724], [1.753, 10.239, 9.554], [5.316, 6.356, 9.383], [2.72, 5.62, 6.243], [2.952, 2.717, 11.208], [10.252, 4.671, 10.948], [6.035, 1.776, 9.23], [6.447, 0.572, 14.357], [1.19, 2.587, 13.679], [7.583, 8.795, 5.964], [6.082, 9.27, 6.429], [5.789, 1.7, 10.852], [6.874, 10.241, 13.005], [9.012, 7.678, 9.524], [2.229, 6.995, 5.479], [10.169, 0.375, 11.066], [9.071, 9.065, 6.621], [2.196, 9.582, 5.194], [5.206, 4.869, 13.296], [1.453, 8.596, 7.519], [3.56, 4.339, 5.577], [7.487, 7.646, 10.167], [3.37, 10.364, 7.405], [10.069, 8.046, 10.71], [4.518, 7.212, 8.302], [3.714, 2.834, 6.264], [6.903, 6.205, 17.553], [8.39, 4.686, 12.951], [5.63, 6.072, 16.548], [9.893, 5.0, 12.455], [4.553, 2.177, 15.321], [0.689, 0.913, 9.955], [3.319, 4.159, 10.719], [3.457, 1.497, 5.334], [0.228, 9.939, 20.779], [3.732, 2.165, 20.987], [3.18, 4.018, 16.857], [3.652, 8.513, 14.487], [5.445, 4.002, 19.074], [7.231, 0.693, 22.368], [1.829, 6.031, 18.294], [7.227, 9.939, 20.781], [6.972, 3.345, 14.152], [5.519, 4.567, 16.005], [8.757, 1.817, 15.666], [5.479, 7.1, 22.799], [7.364, 4.595, 18.686], [3.73, 0.691, 22.366], [6.482, 2.115, 15.688], [7.226, 9.849, 18.51], [3.95, 3.987, 14.82], [1.979, 8.53, 21.263], [8.98, 3.283, 21.283], [8.978, 4.657, 22.752], [1.98, 1.843, 22.803], [8.877, 7.315, 17.151], [5.48, 8.53, 21.263], [0.115, 9.705, 18.557], [2.049, 2.374, 17.182], [9.284, 2.068, 17.519], [4.688, 7.139, 13.634], [3.572, 4.88, 18.596], [3.721, 9.947, 18.648], [7.228, 5.95, 22.378], [3.729, 5.95, 22.377], [8.869, 0.533, 18.693], [8.978, 7.099, 22.798], [5.478, 9.904, 22.73], [5.485, 9.011, 19.162], [1.977, 4.657, 22.752], [5.48, 3.282, 21.284], [2.57, 2.861, 12.838], [1.976, 3.477, 19.112], [1.968, 9.037, 19.123], [0.229, 5.949, 22.376], [5.844, 7.104, 15.332], [3.727, 4.69, 20.798], [0.23, 0.693, 22.366], [0.596, 0.927, 17.548], [7.477, 8.759, 16.843], [3.378, 1.249, 18.059], [0.228, 4.691, 20.797], [5.479, 4.658, 22.752], [7.23, 4.692, 20.797], [3.764, 9.075, 16.925], [0.23, 2.168, 20.988], [8.982, 9.902, 22.731], [1.978, 7.099, 22.797], [9.224, 6.033, 15.771], [3.729, 7.413, 20.982], [0.228, 7.413, 20.98], [8.98, 8.529, 21.264], [9.125, 5.906, 18.634], [8.93, 8.578, 19.098], [1.981, 3.282, 21.283], [8.98, 1.842, 22.805], [7.229, 7.413, 20.98], [7.231, 2.168, 20.989], [9.034, 3.395, 19.209], [1.814, 2.644, 15.154], [0.306, 4.847, 18.709], [5.482, 1.842, 22.806], [1.98, 9.904, 22.732], [7.604, 3.387, 17.106], [0.169, 8.359, 17.05], [3.724, 9.938, 20.778], [3.109, 6.234, 10.639], [0.157, 3.582, 17.12], [6.245, 8.802, 13.429], [5.035, 7.283, 11.616], [1.997, 7.417, 11.976], [4.305, 6.424, 17.449], [8.901, 4.054, 15.085], [2.52, 7.484, 16.209], [5.569, 9.405, 15.593], [0.337, 1.257, 13.391]]}, "structure_after_r2SCAN": {"cell_angstrom": [10.5, 10.5, 28.0], "elements": "Si O O O O Si O Si O O O O O O O O Si O O O O Si Si O Si Si Si Si O O O O O O O O O Si O O O Si Si O O O Si O Si Si Si Si O O Si O O O O O O O Si Si O O Si Si O Si O O O O O O O Hf O O O O O O Hf Hf Hf Hf Hf Hf Hf O O Hf Hf Hf Hf Hf Hf Hf Hf Hf Hf O O O O O Hf O O O Hf O O Hf O O O O O O O O O O O O O Hf O O Hf O O O O O Hf O O O O O Sm O O O O O Sm Sm Sm O", "tags": "0000011001100101111111111000100010000001101111100111010010010100111111102211121211121211122221211111122122122111212211122212221222112222111221121111111111", "positions_angstrom": [[9.438, 1.567, 7.33], [3.667, 6.087, 7.49], [10.252, 8.343, 5.71], [7.912, 2.169, 7.483], [0.241, 3.894, 8.611], [9.915, 0.094, 12.684], [5.84, 1.499, 17.035], [0.986, 3.529, 7.238], [6.335, 0.138, 7.245], [6.646, 6.006, 11.798], [6.629, 0.961, 11.495], [3.45, 8.221, 9.013], [4.907, 9.695, 5.353], [1.473, 2.001, 10.625], [9.073, 8.654, 8.209], [0.23, 4.069, 13.431], [0.364, 7.85, 12.122], [5.947, 3.498, 11.47], [1.544, 6.231, 9.173], [4.104, 1.637, 11.106], [0.12, 9.165, 13.062], [6.135, 7.123, 10.792], [6.065, 4.706, 12.553], [10.194, 6.511, 12.834], [0.252, 5.347, 9.329], [6.342, 1.71, 7.6], [2.511, 9.424, 8.423], [1.383, 8.343, 5.913], [8.381, 10.464, 13.11], [2.467, 2.821, 7.36], [5.47, 8.047, 7.293], [5.261, 2.635, 6.784], [2.726, 6.673, 14.544], [9.355, 0.16, 6.55], [1.267, 4.969, 6.564], [10.402, 2.577, 6.474], [9.43, 6.233, 8.95], [3.481, 10.419, 5.765], [10.253, 1.352, 8.724], [1.71, 10.193, 9.565], [5.309, 6.441, 9.48], [2.72, 5.62, 6.243], [2.834, 2.652, 11.192], [10.763, 4.868, 10.897], [5.938, 1.949, 9.175], [6.415, 1.367, 14.183], [1.071, 2.669, 13.668], [7.583, 8.795, 5.964], [6.082, 9.27, 6.429], [5.664, 2.043, 10.773], [6.784, 10.824, 12.981], [8.987, 7.691, 9.516], [2.229, 6.995, 5.479], [10.068, 0.308, 11.089], [9.071, 9.065, 6.621], [2.196, 9.582, 5.194], [4.514, 5.184, 12.942], [1.453, 8.596, 7.519], [3.56, 4.339, 5.577], [7.454, 7.818, 10.125], [3.37, 10.364, 7.405], [10.052, 8.048, 10.708], [4.518, 7.212, 8.302], [3.714, 2.834, 6.264], [6.373, 7.042, 17.274], [8.493, 4.515, 12.446], [5.055, 6.943, 16.308], [9.967, 4.964, 12.236], [4.313, 2.924, 15.042], [0.61, 0.83, 9.974], [3.204, 3.981, 10.439], [3.457, 1.497, 5.334], [-0.32, 10.871, 20.64], [3.184, 3.097, 20.848], [2.697, 4.766, 16.719], [2.987, 9.451, 14.181], [4.919, 4.901, 18.924], [6.683, 1.625, 22.229], [1.297, 6.889, 18.119], [6.678, 10.87, 20.642], [6.654, 4.339, 14.02], [5.001, 5.441, 15.743], [8.396, 2.707, 15.556], [4.93, 8.031, 22.66], [6.829, 5.484, 18.492], [3.182, 1.623, 22.228], [6.22, 2.913, 15.525], [6.68, 10.717, 18.327], [3.495, 4.671, 14.708], [1.431, 9.462, 21.125], [8.431, 4.215, 21.144], [8.429, 5.589, 22.614], [1.432, 2.775, 22.664], [8.331, 8.196, 16.959], [4.931, 9.461, 21.124], [-0.446, 10.567, 18.45], [1.579, 3.145, 17.164], [8.81, 2.971, 17.431], [3.842, 7.997, 13.36], [3.06, 5.717, 18.435], [3.163, 10.731, 18.505], [6.68, 6.881, 22.239], [3.18, 6.882, 22.238], [8.322, 1.404, 18.534], [8.43, 8.03, 22.66], [4.929, 10.836, 22.591], [4.94, 9.875, 19.005], [1.429, 5.589, 22.613], [4.932, 4.213, 21.145], [2.428, 2.902, 12.791], [1.44, 4.373, 18.997], [1.402, 9.865, 19.005], [-0.32, 6.881, 22.238], [5.068, 7.994, 15.104], [3.179, 5.621, 20.659], [-0.318, 1.625, 22.228], [0.087, 1.802, 17.553], [6.899, 9.611, 16.673], [2.936, 2.081, 18.049], [-0.32, 5.623, 20.658], [4.93, 5.59, 22.613], [6.681, 5.623, 20.658], [3.11, 9.938, 16.737], [-0.319, 3.1, 20.849], [8.434, 10.834, 22.592], [1.43, 8.031, 22.658], [8.827, 6.944, 15.608], [3.181, 8.345, 20.843], [-0.32, 8.344, 20.841], [8.431, 9.46, 21.125], [8.588, 6.79, 18.441], [8.366, 9.453, 18.952], [1.433, 4.214, 21.144], [8.432, 2.773, 22.666], [6.68, 8.344, 20.842], [6.683, 3.099, 20.85], [8.525, 4.314, 19.064], [1.582, 2.849, 15.18], [-0.226, 5.734, 18.555], [4.934, 2.774, 22.667], [1.432, 10.836, 22.593], [7.088, 4.204, 16.996], [-0.389, 9.256, 16.917], [3.176, 10.87, 20.64], [3.089, 6.1, 10.683], [-0.28, 4.445, 16.953], [5.748, 9.63, 13.284], [4.839, 7.798, 11.501], [1.98, 7.644, 12.004], [3.778, 7.233, 17.299], [8.736, 4.91, 14.747], [1.826, 8.282, 16.075], [4.944, 10.348, 15.318], [0.206, 1.328, 13.422]]}, "notes_on_the_results": {"known_limit": "Where our DFT code holds a lanthanide's 4f shell in the core, it uses pslibrary's PAW files with an added f projector. That projector was set by agreement with VASP, so a repeat in VASP isn't wholly independent. "}, "run_times": ["melt and quench of 2 cells with the learned potential PET-MAD, 64 runs (154 atoms): 2,962 to 6,970 s each on 4 vCPUs (AMD EPYC).", "r²SCAN relaxation in our DFT code, 128 runs (154 atoms): 125 to 928 s each on 16 vCPUs (AMD EPYC, Intel Xeon).", "HSE06 single point in our DFT code, 4 runs (154 atoms): 391 to 704 s each on 16 vCPUs (AMD EPYC, Intel Xeon)."]}